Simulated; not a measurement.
{"formula": "Ti2Cr3Co", "space_group": "R-3m", "property": "a calculation that gave no result", "of": {"calculation": "magnetocrystalline anisotropy", "settings": {"functional": "r2SCAN", "self-consistent": false}}, "method": {"name": "magnetocrystalline anisotropy, for the crystal as relaxed in r²SCAN", "program": "dft"}, "notes": ["The remaining notes are on the crystal's structure and ground state.", "r²SCAN puts the magnetic metals Cr, Fe and Co too low in energy beside many of their compounds, so one that has been made can seem unstable, most of all where that element is among its competing phases.", "r²SCAN can give a metal moments that are too large, or that the real one lacks, and can choose the wrong order."], "caution": "The crystal's structure or ground state is in some doubt; see the notes after the results.", "structure": {"cell": {"a": 4.787, "c": 12.087}, "sites": [["Ti", "6c", 0, 0, 0.374], ["Cr", "9d", 0.5, 0, 0.5], ["Co", "3a", 0, 0, 0]], "relaxed_in": "r²SCAN", "starting_structure": "a calculated one from the Alexandria database"}, "ground_state": {"method": "r²SCAN", "program": "dft", "energy_above_hull_meV_per_atom": 163, "magnetic_order": "ferrimagnetic"}, "notes_on_the_results": {"notes": ["The anisotropy is not settled, since spin–orbit coupling cants the spins or mixes the levels too strongly for second variation to hold. Second variation gives K = 113.76 MJ/m³, which isn't given as a value. Spin–orbit coupling is added to the collinear state by second variation. In r²SCAN the spin moments within atomic spheres are Ti −0.27; Cr 1.38 and −1.34; Co 1.13 μB. The net spin moment gives μ₀M = 0.27 T. The magnetic atoms are taken to be those of Cr and Co. The finest k-mesh has 4,096 points, with 56 empty bands and a smearing of 0.1 eV.", "The remaining notes are on the crystal's structure and ground state.", "In its magnetic order, a distortion strains the crystal by up to 2.6% and shifts atoms by up to 0.02 Å, which is averaged out in the structure that is given."]}, "run_times": {"this_calculation": ["r²SCAN single point with force-theorem magnetic anisotropy, 2 runs (6 atoms, 8×8×8 k-mesh, spin-polarised): 43 s and 1.9 min (16×16×16 k-mesh for the non-self-consistent bands) on 16 vCPUs.", "pymatgen, Ewald sums of magnetic dipoles: 2 s on 4 vCPUs (AMD EPYC).", "Together these used 41 vCPU-minutes."]}}